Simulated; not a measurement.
{"formula": "Ba5Mg4In", "space_group": "P4/mmm", "property": "optical response and colour of a metal", "method": {"name": "r²SCAN", "program": "dft", "known_error": "In our tests on 21 metals, its reflectance near 633 nm missed the measured one by 4 percentage points in the median, but by 19 to 28 in copper, TiN and AuAl₂, and in an earlier test by 38 in VN."}, "notes": ["The spectrum is that of independent particles, without local fields or spin–orbit coupling. The free electrons' damping isn't calculated, but taken as 0.1 eV. The transitions between bands are smeared by 0.1 eV, and their lifetimes, which would smooth peaks and dips, are left out.", "A reflectance is a flat surface's at normal incidence, and the colour is that of its mirror reflection in daylight. They and ε are means over polarisations. The film is free-standing and has that mean ε, and the sunlight is AM1.5G. The sphere is far smaller than the wavelength, and a value for a range is a mean over photon energy. The dip is the lowest clear local minimum from 390 to 750 nm, and its place is only rough.", "The lowest plasmon is taken as the first energy at which ε₁ rises through zero with an ε₂ under 2, or under 5 if that zero is sharp. The strongest peak of energy loss can lie far higher. Over 8 eV ε₁ often grazes zero, so the plasmon can be many eV wide, and another zero could have counted. Its energy hasn't been tested against measurement."], "values": {"unscreened_plasma_energy_of_free_electrons_eV": 3.23, "least_unscreened_plasma_energy_over_polarisations_eV": 2.55, "polarisation_of_plasmon_and_onset": "across c", "lowest_plasmon_eV": 8.5, "interband_onset_eV": null, "reflectance_percent": {"450 nm": 51, "550 nm": 57, "633 nm": 52, "650 nm": 51}, "permittivity_at_633_nm": {"ε1": -3.0, "ε2": 13}, "dip_in_reflectance": {"wavelength_nm": 700, "reflectance_percent": 49}, "interband_ε2": {"0.5 eV": 57, "0.75 eV": 39, "1 eV": 19, "1.25 eV": 12, "1.5 eV": 11, "2 eV": 13, "3 eV": 6.8, "5 eV": 2.3}, "plasmonic_quality_−ε1/ε2_at_633_nm": 0.23, "colour_CIELAB": {"L*": 79, "a*": -3, "b*": 3, "C*": 5}, "sunlight_absorbed_by_an_opaque_piece_percent": 41, "daylight_through_a_10_nm_film_percent": 36, "width_of_hyperbolic_range_eV": 0.0, "absorption_of_a_small_sphere_in_water_um2_per_um3": {"400 to 700 nm": 29, "700 to 1350 nm": 9.9}, "mean_interband_ε2_from_800_to_2500_nm": 25}, "structure": {"cell": {"a": 4.342, "c": 21.883}, "sites": [["Ba", "1a", 0, 0, 0], ["Ba", "2g", 0, 0, 0.203], ["Ba", "2g", 0, 0, 0.4072], ["Mg", "2h", 0.5, 0.5, 0.1006], ["Mg", "2h", 0.5, 0.5, 0.3037], ["In", "1d", 0.5, 0.5, 0.5]], "relaxed_in": "r²SCAN", "starting_structure": "a calculated one from the Alexandria database"}, "ground_state": {"method": "r²SCAN", "program": "dft", "energy_above_hull_meV_per_atom": 49, "magnetic_order": "none"}, "notes_on_the_results": {"notes": ["The free electrons' plasma energy is 3.23 eV (3.5 across c and 2.6 along c). The plasmon is given for light polarised across c, where the crystal conducts best. With the transitions between bands, the lowest plasmon lies at 8.50 eV, where that polarisation's ε₁ rises through zero and ε₂, with the free electrons' part, is 0.37.", "For light polarised across c, the ε₂ of the transitions between bands is already over 1 at 0.3 eV, the lowest energy that is looked at, so no onset is given. A clear window, in which it stays under 1 just above the plasmon, is looked for only where the plasmon lies under 5 eV.", "The absorption of a small sphere of it in water has no strong, clear peak between 0.5 and 5 eV, but rises to 173 μm² per μm³ by 5 eV. The sphere's plasmon needs ε₁ near −3.5 and a small ε₂."]}, "run_times": {"this_property": ["r²SCAN single point with independent-particle optics (10 atoms, 144 k-points, 36-point k-mesh for the optics, 188 bands, k·p interpolation between the k-points): 72 s on 4 vCPUs (AMD EPYC)."]}}